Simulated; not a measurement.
{"formula": "ZrB2", "space_group": "P6/mmm", "property": "relaxed structure and ground state", "method": {"name": "RPBE", "program": "dft", "in_general": "The crystal is relaxed with density functional theory in a plane-wave PAW code, using RPBE, a GGA functional, with spin. DFT starts from a learned potential's guess (PET-MAD or PET-OMat) where that lies near the starting structure, and from the starting structure too where the guess goes far. A few collinear magnetic orders are tried wherever a moment survives, and the relaxation keeps the starting symmetry unless such an order lowers it. All this is at 0 K, for perfectly ordered crystals, without zero-point energy, spin–orbit coupling, a Hubbard U or long-range dispersion forces."}, "values": {"volume_Å3_per_atom": 10.44, "density_g_per_cm3": 5.98, "formation_energy_eV_per_atom": -0.997, "band_gap_eV": 0.0, "magnetic_order": "none"}, "structure": {"cell": {"a": 3.187, "c": 3.56}, "sites": [["Zr", "1a", 0, 0, 0], ["B", "2d", "1/3", "2/3", 0.5]], "relaxed_in": "RPBE", "starting_structure": "a measured one from the Crystallography Open Database", "before_relaxation": {"space_group": "P6/mmm", "cell": {"a": 3.165, "c": 3.52}, "sites": [["Zr", "1a", 0, 0, 0], ["B", "2d", "1/3", "2/3", 0.5]]}}, "measured": ["Measured at an unlisted temperature: a = 3.165 Å and c = 3.520 Å (Inorganic Materials (USSR) 8, 669, 1972; COD 1510856). The relaxed volume is 2.5% larger."], "notes_on_the_results": {"notes": ["Relaxed ZrB₂: space group P6/mmm, 3 atoms in the primitive cell, 10.44 Å³ per atom, 5.98 g/cm³", "Neighbours: Zr has 12 B at 2.56 Å and 8 Zr (6 at 3.19 and 2 at 3.56 Å). B has 3 B at 1.84 Å and 6 Zr at 2.56 Å.", "Formation energy: −0.997 eV per atom, from hcp Zr (space group P6_3/mmc) and α-rhombohedral B (space group R-3m).", "Magnetism: no moments. No lower state came from starting with parallel spins.", "Band gap (RPBE): none, so it is a metal. Its electrons could fill whole bands, but these overlap the next by at least 1.11 eV. The density of states at the Fermi level, averaged over about 0.1 eV, is 0.10 per eV per atom."]}, "run_times": {"this_calculation": ["RPBE single point, 4 runs (3 atoms): from 1 s (7×7×7 k-mesh, spin-polarised) to 2 s (1,210 k-points, spin-polarised, light settings) on 4 vCPUs (AMD EPYC), summing to 6 s.", "RPBE relaxation, 2 runs (3 atoms, 5 steps): 3 s (1,584 k-points) and 11 s (8,379 k-points) on 4 vCPUs (AMD EPYC).", "RPBE single point with band energies (3 atoms, 1,584 k-points, bands at 492 k-points): 2 s on 4 vCPUs (AMD EPYC).", "Together these used 88 vCPU-seconds."]}}